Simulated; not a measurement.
{"formula": "Hg2Cd", "space_group": "I4/mmm", "property": "relaxed structure and formation energy", "method": {"name": "r²SCAN", "program": "our DFT code", "known_error": "On alloys and other crystals with few anions or none in our tests, it missed measured formation enthalpies by 0.05 eV per atom and volumes by 1.5% on average. Its competing phases and elements may have used one too. Put on one zero, their energies agreed within 0.13 meV per atom in nine of ten, but about one magnetic run in fifty ended in another state."}, "notes": ["A learned potential took the relaxation's first steps, and DFT finished it. No distortion of lower symmetry was looked for, except any that an order of spins or orbitals brings, so the crystal may be unstable against one.", "The values with spin–orbit coupling rest on a further run, with no atom moved. All the others leave it out. In our tests on six compounds, our DFT code and VASP differed by 0.01 eV per atom on average in the coupling's effect on the formation energy.", "The hull is built from a list of measured and predicted phases of these elements, in the same method. Most of those were relaxed by a learned potential and then loosely by DFT, which in a few left the potential's cell as it was.", "The states at the Fermi level are averaged over about 0.1 eV."], "values": {"formation_energy_eV_per_atom": 0.007, "energy_above_hull_meV_per_atom": 8, "cohesive_energy_eV_per_atom": 0.66, "band_gap_eV": 0.0, "states_at_fermi_level_per_eV_per_atom": 0.28, "unenhanced_sommerfeld_coefficient_mJ_per_K2_per_mol_of_atoms": 0.65, "density_g_per_cm3": 11.92, "volume_Å3_per_atom": 23.85, "magnetic_order": "none", "formation_energy_with_spin_orbit_eV_per_atom": -0.017, "band_gap_with_spin_orbit_eV": 0.0, "states_at_fermi_level_with_spin_orbit_per_eV_per_atom": 0.27, "dimensions_of_bonding": 3, "is_polar": false, "nearest_neighbours_Å": {"Hg–Cd": 2.86}, "neighbours": {"Hg": "5 Cd (1 at 2.86 and 4 at 3.22 Å) and 5 Hg (1 at 2.87 and 4 at 3.22 Å)", "Cd": "10 Hg (2 at 2.86 and 8 at 3.22 Å, the nearest two 180° apart)"}, "lowest_mixture_of_other_formulas": [{"formula": "HgCd2", "space_group": "I4/mmm", "share_of_atoms": 0.5, "formation_energy_eV_per_atom": -0.003, "structure_is_from": "the Materials Project"}, {"formula": "Hg", "share_of_atoms": 0.5}], "energy_above_that_mixture_meV_per_atom": 8}, "structure": {"cell": {"a": 4.082, "c": 8.589}, "sites": [["Hg", "4e", 0, 0, 0.3328], ["Cd", "2a", 0, 0, 0]], "relaxed_in": "r²SCAN", "before_relaxation": {"source": "a calculated one from the Materials Project", "space_group": "I4/mmm", "cell": {"a": 4.106, "c": 8.984}, "sites": [["Hg", "4e", 0, 0, 0.3333], ["Cd", "2a", 0, 0, 0]]}}, "notes_on_the_results": {"notes": ["The formation energy is relative to solid Hg and hcp Cd.", "Learned potentials relaxed some other structures of this formula and put them higher, and DFT didn't calculate them, so one may still be lower. The nearest is in space group Fmmm, and is estimated to lie about 25 meV per atom higher.", "The relaxed crystal is itself among the listed phases, one from the Materials Project, and the Materials Project or the COD lists a sample in its space group.", "No lower state came from starting with parallel spins."]}, "run_times": {"relaxation_and_ground_state": ["Our DFT code, r²SCAN single point, 4 runs (3 atoms): from 4 s (128 k-points, spin-polarised) to 9 s (432 k-points, spin-polarised, light settings) on 4 vCPUs (AMD EPYC), summing to 24 s.", "Our DFT code, r²SCAN relaxation (3 atoms, 600 k-points, 7 steps): 14 s on 4 vCPUs (AMD EPYC).", "Our DFT code, r²SCAN relaxation (3 atoms, 3,200 k-points, 7 steps): 12 s on 16 vCPUs (AMD EPYC).", "Our DFT code, r²SCAN single point with band energies (3 atoms, 600 k-points, bands at 278 k-points): 9 s on 4 vCPUs (AMD EPYC).", "Our DFT code, r²SCAN single point with density of states (3 atoms, 2,025 k-points): 8 s on 4 vCPUs (AMD EPYC).", "Our DFT code, r²SCAN+SOC single point with density of states (3 atoms, 2,025 k-points): 10 s on 16 vCPUs (AMD EPYC).", "Together these used 9.5 vCPU-minutes."]}}